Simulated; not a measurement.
{"formula": "Mn8Ge", "space_group": "Fmmm", "property": "plasma frequency and Fermi velocity", "method": {"name": "r²SCAN", "program": "The DFT code and BoltzTraP2 26.3.1", "known_error": "In our tests on 28 metals, its plasma frequencies missed the measured ones by 13% in the median and were mostly too high, most of all in the magnets Fe and FeSn, at 1.7 and 2.6 times the measured."}, "notes": ["BoltzTraP2 interpolated the bands from 6688 irreducible k-points. The sums over the Fermi surface are at 300 K, without spin–orbit coupling. The plasma frequency is Drude's, unscreened. All electrons are taken to have one mean free path λ, which isn't calculated. Correlations that make electrons heavier are left out.", "These are the figures of the magnetic order that is given, and can change much with that order.", "The remaining notes are on the crystal's structure and ground state.", "r²SCAN can give a metal moments that are too large, or that the real one lacks, and can choose the wrong order.", "r²SCAN's large moments on Mn made several metals' volumes over 5% too large in our tests."], "caution": "The crystal's structure or ground state is in some doubt; see the notes after the results.", "values": {"plasma_frequency_eV": 3.3, "rms_fermi_velocity_1e5_m_per_s": 3.25, "resistivity_times_mean_free_path_1e-16_ohm_m2": 15.9, "lowest_plasma_frequency_eV": 2.74, "highest_plasma_frequency_eV": 3.82, "resistivity_times_mean_free_path_along_best_axis_1e-16_ohm_m2": 11.6, "resistivity_times_mean_free_path_along_worst_axis_1e-16_ohm_m2": 23.5}, "structure": {"cell": {"a": 4.208, "b": 9.92, "c": 12.738}, "sites": [["Mn", "8h", 0, 0.3344, 0], ["Mn", "8i", 0, 0, 0.3316], ["Mn", "16m", 0, 0.1683, 0.1682], ["Ge", "4a", 0, 0, 0]], "relaxed_in": "r²SCAN", "starting_structure": "a calculated one from the Alexandria database"}, "ground_state": {"method": "r²SCAN", "program": "dft", "energy_above_hull_meV_per_atom": 28, "magnetic_order": "antiferromagnetic", "kind_of_order_is_decided_in_this_method": false}, "notes_on_the_results": {"notes": ["The plasma frequency is 3.82 eV along b, 3.25 along a and 2.74 along c, with a root mean square of 3.30. On their own k-mesh, these sums have 0.58 states per eV and atom at the Fermi level.", "The resistivity times λ is 11.6 × 10⁻¹⁶ Ω m² along b, 16.6 along a and 23.5 along c, with a harmonic mean of 15.9.", "The remaining notes are on the crystal's structure and ground state.", "The magnetic order is undecided, since the lowest states are too close to rank with confidence."]}, "run_times": {"this_property": ["r²SCAN single point with band energies, 39 runs (18 atoms, 324 k-points, spin-polarised): from 36 s (bands at 66 k-points) to 1.7 min (bands at 352 k-points) on 16 vCPUs (AMD EPYC), summing to 49 min.", "BoltzTraP2, band interpolation and Boltzmann transport, 5 runs (18 atoms, 22 bands): from 5 s (363 irreducible k-points) to 38 s (2,502 irreducible k-points) on 4 vCPUs (AMD EPYC), summing to 65 s.", "BoltzTraP2, band interpolation and Boltzmann transport (18 atoms, 22 bands, 6,688 irreducible k-points): 2.5 min on 32 vCPUs (Intel Xeon).", "Together these used 14 vCPU-hours."]}}